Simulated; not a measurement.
{"formula": "BaCaZr2O6", "space_group": "Cmmm", "property": "band gap under pressure", "method": {"name": "r²SCAN, from cells of slightly less and more volume with the shape and atoms relaxed, at 0 K", "program": "dft", "known_error": "In our tests of r²SCAN on nine mostly stiff crystals without moments, the gap's dE/d ln V was on average 1.0 eV from the measured one and its dE/dP 7 meV per GPa, though a soft crystal's error per GPa can be many times that."}, "notes": ["The remaining notes are on the crystal's structure and ground state.", "The gap in r²SCAN is typically 20 to 30% too narrow, by our tests."], "caution": "Some of these results are doubtful; see the notes after them.", "structure": {"cell": {"a": 8.157, "b": 8.289, "c": 4.185}, "sites": [["Ba", "2a", 0, 0, 0], ["Ca", "2b", 0.5, 0, 0], ["Zr", "4f", 0.25, 0.25, 0.5], ["O", "4e", 0.25, 0.25, 0], ["O", "4h", 0.3061, 0, 0.5], ["O", "4j", 0, 0.2041, 0.5]], "relaxed_in": "r²SCAN", "starting_structure": "a calculated one from the Materials Project"}, "values": {"gap_slope_with_pressure_meV_per_GPa": 8.1, "gap_slope_with_log_volume_eV": -1.26, "least_direct_gap_slope_with_log_volume_eV": 0.04, "hydrostatic_bulk_modulus_GPa": 155}, "ground_state": {"method": "r²SCAN", "program": "dft", "energy_above_hull_meV_per_atom": 80, "band_gap_eV": 3.71, "magnetic_order": "none"}, "notes_on_the_results": {"notes": ["With 2% less and more volume (steps of 0.02 in ln V), and the shape and atoms relaxed, the pressure changes by +3.24 and −2.98 GPa, which is a bulk modulus of 155 GPa. Each 1% of volume changes a by 0.37%, b by 0.40% and c by 0.23%.", "The r²SCAN gap changes by +24 meV when squeezed and by −26 meV when stretched, so dE/d ln V is −1.26 eV and dE/dP is 8.1 meV per GPa.", "The least direct gap changes by −2 meV when squeezed and by −1 meV when stretched, so its dE/d ln V is 0.04 eV and its dE/dP is −0.3 meV per GPa. The two sides differ, so that slope is rough.", "A slope of under 1 eV in the volume is within the method's error, so even its sign is unsure.", "The remaining notes are on the crystal's structure and ground state.", "Another structure of this formula, one from the Materials Project in space group Imm2, lies 35 meV per atom below the crystal."]}, "run_times": {"this_property": ["r²SCAN relaxation in a fixed cell, 6 runs (10 atoms, 300 k-points): from 9 s (3 steps) to 18 s (4 steps) on 16 vCPUs (Intel Xeon), summing to 71 s.", "r²SCAN single point with band energies, 3 runs (10 atoms, 64 k-points, bands at 33 k-points): 11 to 12 s each on 4 vCPUs (Intel Xeon), summing to 35 s.", "Together these used 21 vCPU-minutes."]}}